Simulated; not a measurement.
{"material": "amorphous Si₀.₈Nb₀.₂O₂.₁ on Si", "family": "amorphous insulators on silicon, germanium and other cubic channels", "design": {"channel": "Si", "host": "Si", "guest": "Nb", "share": 0.2, "nitrogen": 0}, "what": "one periodic stack of amorphous Si₀.₈Nb₀.₂O₂.₁ and Si(001), with two interfaces", "formula": "Nb8O100Si120", "method": "A stack is periodic, with two abrupt interfaces on Si(001), and has no native oxide, interlayer, hydrogen or fixed charge. The insulator has just enough extra anions to take the electrons of the faces' cut bonds. The insulator was melted and quenched between the faces by the learned potential PET-MAD, with every mass set to 25 u, under restraints that keep the channel whole, its back bonds free of anions, the anions apart and the film unpolarised. Then r²SCAN relaxed it for up to about eight steps at one k-point, with the channel's inner planes held, and lined up the two sides by the potentials at their atoms. The insulator's edges are medians over 6 cells of the glass alone, which PET-MAD quenched and r²SCAN relaxed. They are from PBE0 with 1/ε∞ of exact exchange, in one snapshot of PET-MAD's zero-point and 300 K vibrations. The channel's edges are HSE06's at r²SCAN's lattice, with the valence edge raised as spin–orbit coupling raises r²SCAN's. The code is our DFT code, but for the channel's lattice and spin–orbit shift and the glass's ε∞, which are VASP's.", "check_against_measurements": {"summary": "This method failed its check, against internal photoemission from one group on 12 channels and photoemission from seven groups on silicon. Between channels, a change in the insulator's conduction edge over the channel's valence edge was 0.68 eV off (root mean square), where 0.5 was allowed and predicting no change gives 0.70. A change of insulator was 0.69 eV off for electrons, against 0.64, and 0.87 for holes, against 0.92. Without silica, both were about twice as far off as predicting no change. Against internal photoemission, the conduction edges of insulators other than silica lay 0.5 eV too low on silicon, on average, and 0.5 eV too high on germanium. Barriers for holes were 0.7 eV too high on average, and Al₂O₃'s and HfO₂'s on silicon 0.9 to 2.3 eV too high. Nine of the alloy channels weren't compared, SiGe among them. The channel's gap, which the barrier for electrons subtracts, is unchecked, as are the density, the permittivity and the bonds.", "properties": {}}, "caveats": ["The potential feels no long-range field, and it sets where the ions near the interface end up, and so the interface's dipole. Melting eight pairs again in r²SCAN moved their mean barriers by up to 0.7 eV, and the standard errors leave that out.", "A stack has a gap if r²SCAN gives it over 0.3 eV at its one k-point. The others are averaged in, and the mean is unsound if they are the majority.", "By our own rule, a cell is partly crystallised if its cations' strongest Bragg peak is over half a perfect crystal's. Glassy ones have 0.15 to 0.4 of it, and some lie between.", "The hybrid's gaps of these glasses can miss those of real films by about 2 eV either way. Silica's is 9.9 eV against a measured 8.9 (Afanas'ev and Stesmans, 2000)."], "against_photoemission": "This very pair wasn't compared. In the check's SiO₂ on Si, the insulator's conduction edge over the channel's valence edge is 0.11 eV below the median of 3 series of measurements (whose values span 0.2 eV), and the barrier for holes is 1.13 eV above the median of 5 series of measurements (whose values span 0.5 eV). This design may miss by another amount.", "this_stack": {"electron_barrier_ev": null, "hole_barrier_ev": null, "r2scan_gap_at_one_k_point_ev": 0.019}, "mean_of_all_stacks": {"electron_barrier_ev": null, "hole_barrier_ev": null, "percent_with_a_gap": 40.0}, "partly_crystallised": false, "strongest_bragg_peak_of_the_cations": 0.204, "mean_atom_of_the_channel_faces": {"bonds_to_insulator_anions": 2.125, "bonds_to_insulator_cations": 0.0, "bonds_along_the_face": 0.0, "share_with_under_four_bonds": 0.0}, "largest_force_left_ev_angstrom": 0.113, "quench_ps": 13.8, "structure_from_learned_potential": {"lattice_angstrom": [[10.88, 0.0, 0.0], [0.0, 10.88, 0.0], [0.0, 0.0, 32.59]], "sites_fractional": [["Si", 0.9874, 0.9982, 0.4058], ["Si", 0.1803, 0.2057, 0.4155], ["Si", 0.9131, 0.4893, 0.4305], ["Si", 0.2559, 0.7706, 0.4248], ["Si", 0.499, 0.0203, 0.4195], ["Si", 0.7208, 0.2124, 0.4146], ["Si", 0.4826, 0.5032, 0.4084], ["Si", 0.7861, 0.796, 0.4174], ["Si", 0.1027, 0.3807, 0.3791], ["Si", 0.3533, 0.1232, 0.3774], ["Si", 0.1303, 0.8733, 0.3748], ["Si", 0.3625, 0.6402, 0.3739], ["Si", 0.6259, 0.3752, 0.3761], ["Si", 0.8634, 0.1265, 0.3688], ["Si", 0.6184, 0.8767, 0.3789], ["Si", 0.8763, 0.6322, 0.3766], ["Si", 0.9988, 0.2541, 0.3331], ["Si", 0.2487, 0.9973, 0.3324], ["Si", 0.0048, 0.7472, 0.334], ["Si", 0.2408, 0.4967, 0.3358], ["Si", 0.4936, 0.2479, 0.3356], ["Si", 0.74, 0.9936, 0.3322], ["Si", 0.5007, 0.7519, 0.3342], ["Si", 0.7507, 0.5026, 0.3347], ["Si", 0.125, 0.125, 0.2921], ["Si", 0.375, 0.375, 0.2921], ["Si", 0.125, 0.625, 0.2921], ["Si", 0.375, 0.875, 0.2921], ["Si", 0.625, 0.125, 0.2921], ["Si", 0.875, 0.375, 0.2921], ["Si", 0.625, 0.625, 0.2921], ["Si", 0.875, 0.875, 0.2921], ["Si", 0.0, 0.0, 0.2504], ["Si", 0.25, 0.25, 0.2504], ["Si", 0.0, 0.5, 0.2504], ["Si", 0.25, 0.75, 0.2504], ["Si", 0.5, 0.0, 0.2504], ["Si", 0.75, 0.25, 0.2504], ["Si", 0.5, 0.5, 0.2504], ["Si", 0.75, 0.75, 0.2504], ["Si", 0.125, 0.375, 0.2086], ["Si", 0.375, 0.125, 0.2086], ["Si", 0.125, 0.875, 0.2086], ["Si", 0.375, 0.625, 0.2086], ["Si", 0.625, 0.375, 0.2086], ["Si", 0.875, 0.125, 0.2086], ["Si", 0.625, 0.875, 0.2086], ["Si", 0.875, 0.625, 0.2086], ["Si", 0.0, 0.25, 0.1669], ["Si", 0.25, 0.0, 0.1669], ["Si", 0.0, 0.75, 0.1669], ["Si", 0.25, 0.5, 0.1669], ["Si", 0.5, 0.25, 0.1669], ["Si", 0.75, 0.0, 0.1669], ["Si", 0.5, 0.75, 0.1669], ["Si", 0.75, 0.5, 0.1669], ["Si", 0.125, 0.125, 0.1252], ["Si", 0.375, 0.375, 0.1252], ["Si", 0.125, 0.625, 0.1252], ["Si", 0.375, 0.875, 0.1252], ["Si", 0.625, 0.125, 0.1252], ["Si", 0.875, 0.375, 0.1252], ["Si", 0.625, 0.625, 0.1252], ["Si", 0.875, 0.875, 0.1252], ["Si", 0.0028, 0.9942, 0.082], ["Si", 0.2549, 0.248, 0.0826], ["Si", 0.004, 0.4946, 0.0833], ["Si", 0.2533, 0.7473, 0.0828], ["Si", 0.5007, 0.0009, 0.0822], ["Si", 0.7547, 0.2502, 0.0831], ["Si", 0.5038, 0.4994, 0.0813], ["Si", 0.7526, 0.7496, 0.081], ["Si", 0.129, 0.3696, 0.0405], ["Si", 0.3777, 0.126, 0.0386], ["Si", 0.1396, 0.8784, 0.0398], ["Si", 0.3766, 0.6223, 0.0388], ["Si", 0.6382, 0.3789, 0.0399], ["Si", 0.8812, 0.1263, 0.0411], ["Si", 0.6256, 0.8777, 0.0388], ["Si", 0.8884, 0.6235, 0.0411], ["Si", 0.0386, 0.2134, 0.9992], ["Si", 0.2581, 0.0048, 0.9913], ["Si", 0.0431, 0.7231, 0.0019], ["Si", 0.2352, 0.5075, 0.9974], ["Si", 0.526, 0.238, 0.0002], ["Si", 0.7304, 0.033, 0.0002], ["Si", 0.4646, 0.7845, 0.9996], ["Si", 0.7686, 0.5022, 0.9968], ["O", 0.9885, 0.7724, 0.6869], ["Si", 0.6654, 0.2201, 0.7857], ["O", 0.2918, 0.2843, 0.7681], ["O", 0.9741, 0.2513, 0.7394], ["Si", 0.2592, 0.9638, 0.8151], ["Si", 0.1235, 0.5828, 0.4824], ["O", 0.5654, 0.7482, 0.7611], ["O", 0.9328, 0.2313, 0.5904], ["O", 0.3178, 0.6945, 0.8431], ["Si", 0.4261, 0.2738, 0.7478], ["O", 0.5672, 0.798, 0.845], ["O", 0.38, 0.4069, 0.4266], ["O", 0.3408, 0.4314, 0.5664], ["O", 0.9279, 0.4119, 0.6463], ["O", 0.5908, 0.1232, 0.8139], ["O", 0.4232, 0.3356, 0.4997], ["Si", 0.9812, 0.5507, 0.8688], ["Si", 0.4362, 0.3312, 0.5486], ["O", 0.0992, 0.2396, 0.6454], ["O", 0.8307, 0.9516, 0.7121], ["O", 0.4002, 0.1973, 0.5659], ["O", 0.6999, 0.934, 0.7931], ["O", 0.6042, 0.6003, 0.8973], ["Si", 0.9307, 0.3587, 0.9276], ["Si", 0.79, 0.3644, 0.8518], ["O", 0.4762, 0.0064, 0.4698], ["Si", 0.5454, 0.4938, 0.8702], ["O", 0.4537, 0.0404, 0.8845], ["O", 0.4018, 0.9153, 0.8099], ["O", 0.2225, 0.4728, 0.4851], ["O", 0.6262, 0.1335, 0.9863], ["O", 0.3955, 0.6635, 0.5785], ["O", 0.214, 0.0983, 0.6935], ["Si", 0.1572, 0.1027, 0.6479], ["Si", 0.8573, 0.2846, 0.4838], ["O", 0.6807, 0.6008, 0.9735], ["O", 0.9201, 0.9038, 0.8955], ["O", 0.9678, 0.2268, 0.5104], ["O", 0.1228, 0.4655, 0.7754], ["O", 0.202, 0.5316, 0.7022], ["O", 0.6481, 0.3914, 0.8626], ["Si", 0.3056, 0.0453, 0.728], ["Si", 0.8527, 0.483, 0.6823], ["O", 0.3334, 0.609, 0.7569], ["Si", 0.0616, 0.5665, 0.5685], ["O", 0.778, 0.2832, 0.8101], ["O", 0.6138, 0.8977, 0.6959], ["O", 0.091, 0.6115, 0.8408], ["O", 0.295, 0.011, 0.5289], ["Nb", 0.5651, 0.9819, 0.8461], ["O", 0.8904, 0.9014, 0.4296], ["O", 0.8481, 0.2962, 0.8913], ["Nb", 0.7801, 0.6609, 0.6068], ["Si", 0.3709, 0.3504, 0.9278], ["O", 0.7015, 0.9915, 0.88], ["O", 0.471, 0.6767, 0.6847], ["Si", 0.3192, 0.5474, 0.5955], ["O", 0.7315, 0.7399, 0.4611], ["O", 0.6322, 0.7307, 0.5838], ["O", 0.1359, 0.7833, 0.8943], ["O", 0.3705, 0.5077, 0.6403], ["Si", 0.6734, 0.6032, 0.4664], ["O", 0.0803, 0.0977, 0.4292], ["O", 0.788, 0.3726, 0.5165], ["O", 0.7806, 0.3789, 0.7082], ["O", 0.4274, 0.1326, 0.7299], ["O", 0.1398, 0.1087, 0.9924], ["Si", 0.9535, 0.267, 0.6381], ["Si", 0.9661, 0.6904, 0.7286], ["O", 0.2703, 0.0162, 0.939], ["O", 0.4676, 0.8473, 0.5332], ["O", 0.6471, 0.5652, 0.5136], ["O", 0.0722, 0.2531, 0.824], ["Si", 0.9956, 0.7848, 0.9116], ["O", 0.3623, 0.8873, 0.992], ["O", 0.5502, 0.3073, 0.7721], ["Si", 0.8394, 0.2421, 0.7177], ["O", 0.2302, 0.0359, 0.7709], ["O", 0.5416, 0.5926, 0.4441], ["O", 0.4809, 0.3019, 0.957], ["O", 0.2807, 0.4358, 0.9554], ["O", 0.8457, 0.7368, 0.7529], ["O", 0.9434, 0.6435, 0.5864], ["O", 0.5026, 0.7421, 0.9528], ["Si", 0.1754, 0.7333, 0.8494], ["O", 0.3151, 0.843, 0.4652], ["O", 0.1632, 0.8494, 0.8176], ["O", 0.9159, 0.3411, 0.4414], ["Si", 0.6294, 0.684, 0.9367], ["Si", 0.2748, 0.117, 0.5639], ["Nb", 0.4638, 0.7145, 0.8107], ["Si", 0.0263, 0.2733, 0.5532], ["O", 0.7226, 0.7919, 0.9244], ["O", 0.9873, 0.7862, 0.9605], ["O", 0.0436, 0.0055, 0.6442], ["O", 0.6017, 0.1248, 0.414], ["O", 0.3474, 0.9128, 0.7084], ["O", 0.4606, 0.8625, 0.6177], ["O", 0.1589, 0.2062, 0.5544], ["O", 0.3073, 0.2332, 0.9053], ["Si", 0.3863, 0.927, 0.4997], ["O", 0.1096, 0.6394, 0.5281], ["O", 0.7658, 0.509, 0.4441], ["O", 0.0243, 0.4516, 0.9032], ["O", 0.0949, 0.6935, 0.7529], ["O", 0.4328, 0.3783, 0.7109], ["O", 0.2509, 0.0675, 0.611], ["Si", 0.7841, 0.923, 0.9148], ["O", 0.9239, 0.6658, 0.8933], ["O", 0.8679, 0.1868, 0.6706], ["O", 0.0039, 0.2559, 0.9523], ["O", 0.7942, 0.9989, 0.9564], ["Nb", 0.9123, 0.9115, 0.6656], ["Nb", 0.4709, 0.8428, 0.6757], ["Si", 0.3124, 0.0854, 0.8984], ["O", 0.8751, 0.4844, 0.841], ["O", 0.1625, 0.6768, 0.4473], ["Nb", 0.3729, 0.5315, 0.6969], ["O", 0.0366, 0.423, 0.557], ["O", 0.9438, 0.5516, 0.7134], ["O", 0.7689, 0.5908, 0.6601], ["O", 0.7457, 0.5088, 0.5823], ["Nb", 0.1127, 0.2913, 0.7756], ["O", 0.9866, 0.5434, 0.47], ["O", 0.577, 0.3643, 0.5584], ["Si", 0.1866, 0.577, 0.7513], ["Si", 0.3135, 0.3673, 0.4685], ["O", 0.2356, 0.2441, 0.4606], ["O", 0.815, 0.8367, 0.6265], ["Si", 0.6876, 0.4486, 0.5414], ["O", 0.1357, 0.6145, 0.984], ["Nb", 0.7078, 0.8471, 0.7487], ["O", 0.1746, 0.5754, 0.6009], ["O", 0.7568, 0.1948, 0.4638], ["O", 0.844, 0.4307, 0.9603], ["Si", 0.4906, 0.7775, 0.5764], ["O", 0.425, 0.4348, 0.8906], ["O", 0.2414, 0.0504, 0.855], ["O", 0.7339, 0.1712, 0.7435], ["O", 0.5156, 0.5563, 0.8252]]}, "structure_after_r2scan": {"lattice_angstrom": [[10.88, 0.0, 0.0], [0.0, 10.88, 0.0], [0.0, 0.0, 32.59]], "sites_fractional": [["Si", 0.9862, 0.9966, 0.4074], ["Si", 0.1842, 0.1982, 0.4174], ["Si", 0.9044, 0.5066, 0.4357], ["Si", 0.2576, 0.7679, 0.426], ["Si", 0.5034, 0.0206, 0.4212], ["Si", 0.7214, 0.2164, 0.4161], ["Si", 0.479, 0.5045, 0.4112], ["Si", 0.7839, 0.7966, 0.4189], ["Si", 0.1152, 0.371, 0.3775], ["Si", 0.3557, 0.1194, 0.378], ["Si", 0.1304, 0.8724, 0.3767], ["Si", 0.3667, 0.6432, 0.3748], ["Si", 0.6234, 0.3773, 0.3782], ["Si", 0.8634, 0.1275, 0.3707], ["Si", 0.6208, 0.8798, 0.379], ["Si", 0.8758, 0.631, 0.3776], ["Si", 0.998, 0.2525, 0.3331], ["Si", 0.2476, 0.9959, 0.333], ["Si", 0.0055, 0.747, 0.3349], ["Si", 0.2444, 0.4994, 0.3358], ["Si", 0.4943, 0.2485, 0.3364], ["Si", 0.7423, 0.9962, 0.3325], ["Si", 0.5026, 0.754, 0.3342], ["Si", 0.7493, 0.5014, 0.3355], ["Si", 0.125, 0.125, 0.2921], ["Si", 0.375, 0.375, 0.2921], ["Si", 0.125, 0.625, 0.2921], ["Si", 0.375, 0.875, 0.2921], ["Si", 0.625, 0.125, 0.2921], ["Si", 0.875, 0.375, 0.2921], ["Si", 0.625, 0.625, 0.2921], ["Si", 0.875, 0.875, 0.2921], ["Si", 0.0, 0.0, 0.2504], ["Si", 0.25, 0.25, 0.2504], ["Si", 0.0, 0.5, 0.2504], ["Si", 0.25, 0.75, 0.2504], ["Si", 0.5, 0.0, 0.2504], ["Si", 0.75, 0.25, 0.2504], ["Si", 0.5, 0.5, 0.2504], ["Si", 0.75, 0.75, 0.2504], ["Si", 0.125, 0.375, 0.2086], ["Si", 0.375, 0.125, 0.2086], ["Si", 0.125, 0.875, 0.2086], ["Si", 0.375, 0.625, 0.2086], ["Si", 0.625, 0.375, 0.2086], ["Si", 0.875, 0.125, 0.2086], ["Si", 0.625, 0.875, 0.2086], ["Si", 0.875, 0.625, 0.2086], ["Si", 0.0, 0.25, 0.1669], ["Si", 0.25, 0.0, 0.1669], ["Si", 0.0, 0.75, 0.1669], ["Si", 0.25, 0.5, 0.1669], ["Si", 0.5, 0.25, 0.1669], ["Si", 0.75, 0.0, 0.1669], ["Si", 0.5, 0.75, 0.1669], ["Si", 0.75, 0.5, 0.1669], ["Si", 0.125, 0.125, 0.1252], ["Si", 0.375, 0.375, 0.1252], ["Si", 0.125, 0.625, 0.1252], ["Si", 0.375, 0.875, 0.1252], ["Si", 0.625, 0.125, 0.1252], ["Si", 0.875, 0.375, 0.1252], ["Si", 0.625, 0.625, 0.1252], ["Si", 0.875, 0.875, 0.1252], ["Si", 0.0025, 0.9946, 0.0828], ["Si", 0.2542, 0.2483, 0.0835], ["Si", 0.0035, 0.4951, 0.0844], ["Si", 0.2527, 0.7475, 0.0835], ["Si", 0.5008, 0.9999, 0.0827], ["Si", 0.7539, 0.2509, 0.084], ["Si", 0.5029, 0.5001, 0.0822], ["Si", 0.7511, 0.7501, 0.0819], ["Si", 0.127, 0.37, 0.0422], ["Si", 0.3767, 0.1261, 0.0403], ["Si", 0.1388, 0.8792, 0.0409], ["Si", 0.3759, 0.6223, 0.0399], ["Si", 0.6367, 0.38, 0.0414], ["Si", 0.8795, 0.1262, 0.0426], ["Si", 0.624, 0.8749, 0.039], ["Si", 0.8872, 0.6247, 0.043], ["Si", 0.0372, 0.2136, 0.0019], ["Si", 0.2577, 0.006, 0.9938], ["Si", 0.0403, 0.7242, 0.0046], ["Si", 0.2317, 0.509, 0.0001], ["Si", 0.5243, 0.2378, 0.0035], ["Si", 0.7278, 0.0334, 0.0029], ["Si", 0.4614, 0.7829, 0.0003], ["Si", 0.7673, 0.5041, 0.0001], ["O", 0.0069, 0.7729, 0.6933], ["Si", 0.6777, 0.215, 0.7881], ["O", 0.3099, 0.2847, 0.7734], ["O", 0.9885, 0.2505, 0.7423], ["Si", 0.2584, 0.9668, 0.8173], ["Si", 0.1193, 0.5843, 0.4842], ["O", 0.5716, 0.7408, 0.7668], ["O", 0.9441, 0.2306, 0.5928], ["O", 0.3121, 0.6968, 0.8458], ["Si", 0.4409, 0.2715, 0.7508], ["O", 0.561, 0.7981, 0.8497], ["O", 0.3703, 0.4129, 0.4282], ["O", 0.3478, 0.4279, 0.5715], ["O", 0.942, 0.41, 0.6491], ["O", 0.5995, 0.117, 0.8147], ["O", 0.4164, 0.3485, 0.5013], ["Si", 0.9759, 0.5544, 0.8719], ["Si", 0.4402, 0.3329, 0.5495], ["O", 0.1119, 0.2387, 0.6472], ["O", 0.8406, 0.9449, 0.717], ["O", 0.4086, 0.1954, 0.5648], ["O", 0.7038, 0.9227, 0.7983], ["O", 0.617, 0.5949, 0.9007], ["Si", 0.929, 0.3617, 0.9309], ["Si", 0.7895, 0.3627, 0.8551], ["O", 0.478, 0.9967, 0.4708], ["Si", 0.5485, 0.4924, 0.8742], ["O", 0.4531, 0.0443, 0.8859], ["O", 0.4003, 0.9171, 0.8121], ["O", 0.1993, 0.4593, 0.4853], ["O", 0.6228, 0.1327, 0.989], ["O", 0.4116, 0.6581, 0.5832], ["O", 0.235, 0.1085, 0.6954], ["Si", 0.1719, 0.1029, 0.6506], ["Si", 0.8682, 0.2957, 0.4858], ["O", 0.6799, 0.6054, 0.9778], ["O", 0.9154, 0.9059, 0.8982], ["O", 0.975, 0.2317, 0.5126], ["O", 0.1354, 0.4591, 0.7821], ["O", 0.2123, 0.5249, 0.7086], ["O", 0.6457, 0.3861, 0.8641], ["Si", 0.3164, 0.0453, 0.7311], ["Si", 0.8659, 0.4822, 0.6846], ["O", 0.3415, 0.6087, 0.7634], ["Si", 0.0746, 0.5671, 0.5711], ["O", 0.7866, 0.2773, 0.8143], ["O", 0.6218, 0.8872, 0.7009], ["O", 0.0836, 0.617, 0.8437], ["O", 0.3012, 0.0049, 0.5313], ["Nb", 0.5643, 0.979, 0.848], ["O", 0.8893, 0.9002, 0.4319], ["O", 0.8465, 0.2972, 0.8951], ["Nb", 0.7905, 0.6617, 0.6091], ["Si", 0.3687, 0.352, 0.9311], ["O", 0.6969, 0.9937, 0.8834], ["O", 0.473, 0.679, 0.6895], ["Si", 0.3301, 0.5453, 0.6004], ["O", 0.7234, 0.7422, 0.4621], ["O", 0.6451, 0.735, 0.5857], ["O", 0.1312, 0.7866, 0.8969], ["O", 0.3751, 0.5053, 0.6454], ["Si", 0.6661, 0.6061, 0.4696], ["O", 0.0788, 0.0965, 0.4313], ["O", 0.799, 0.3805, 0.5195], ["O", 0.7947, 0.3776, 0.7109], ["O", 0.4409, 0.1276, 0.7355], ["O", 0.1365, 0.1081, 0.9944], ["Si", 0.9665, 0.2655, 0.6405], ["Si", 0.9772, 0.6859, 0.7332], ["O", 0.2706, 0.0213, 0.9412], ["O", 0.472, 0.8406, 0.5351], ["O", 0.6521, 0.5707, 0.5176], ["O", 0.0863, 0.245, 0.8261], ["Si", 0.9912, 0.7877, 0.9144], ["O", 0.3616, 0.8873, 0.9923], ["O", 0.5658, 0.306, 0.7748], ["Si", 0.8543, 0.2414, 0.7203], ["O", 0.2325, 0.0406, 0.7729], ["O", 0.5323, 0.5883, 0.4496], ["O", 0.4757, 0.3003, 0.9607], ["O", 0.2761, 0.4361, 0.9581], ["O", 0.8553, 0.7301, 0.757], ["O", 0.9536, 0.6396, 0.5887], ["O", 0.4972, 0.7347, 0.9538], ["Si", 0.1704, 0.7375, 0.8518], ["O", 0.3136, 0.8357, 0.4682], ["O", 0.1596, 0.8546, 0.8201], ["O", 0.9325, 0.3616, 0.4461], ["Si", 0.6291, 0.6835, 0.9397], ["Si", 0.2836, 0.1143, 0.5651], ["Nb", 0.461, 0.7113, 0.8135], ["Si", 0.0362, 0.2739, 0.5554], ["O", 0.7175, 0.7962, 0.9284], ["O", 0.9844, 0.7893, 0.9633], ["O", 0.0616, 0.0022, 0.6507], ["O", 0.6018, 0.1304, 0.4214], ["O", 0.3521, 0.9111, 0.7124], ["O", 0.4733, 0.8638, 0.6196], ["O", 0.1668, 0.2028, 0.5561], ["O", 0.307, 0.237, 0.9069], ["Si", 0.3896, 0.9191, 0.5015], ["O", 0.1222, 0.6389, 0.5303], ["O", 0.7567, 0.5094, 0.4474], ["O", 0.021, 0.4552, 0.9061], ["O", 0.103, 0.6858, 0.7593], ["O", 0.4472, 0.3703, 0.713], ["O", 0.2631, 0.0683, 0.6128], ["Si", 0.7805, 0.9257, 0.9179], ["O", 0.9183, 0.6684, 0.8968], ["O", 0.8822, 0.1855, 0.6733], ["O", 0.0029, 0.2594, 0.9554], ["O", 0.794, 0.0028, 0.9592], ["Nb", 0.9264, 0.9086, 0.6713], ["Nb", 0.4766, 0.8429, 0.6783], ["Si", 0.3125, 0.0888, 0.9003], ["O", 0.87, 0.4859, 0.8447], ["O", 0.1694, 0.6674, 0.4477], ["Nb", 0.3854, 0.5275, 0.7026], ["O", 0.0505, 0.4225, 0.5606], ["O", 0.9573, 0.5485, 0.7163], ["O", 0.7831, 0.59, 0.6631], ["O", 0.7479, 0.5052, 0.5868], ["Nb", 0.1295, 0.286, 0.7783], ["O", 0.9745, 0.572, 0.4742], ["O", 0.5827, 0.3624, 0.5574], ["Si", 0.1968, 0.5709, 0.7569], ["Si", 0.3054, 0.3672, 0.4696], ["O", 0.2418, 0.2356, 0.4621], ["O", 0.8305, 0.8309, 0.6327], ["Si", 0.6943, 0.4519, 0.5444], ["O", 0.1325, 0.6159, 0.9864], ["Nb", 0.7144, 0.8383, 0.7529], ["O", 0.1857, 0.5801, 0.6038], ["O", 0.7693, 0.2079, 0.4644], ["O", 0.8413, 0.4335, 0.9632], ["Si", 0.5012, 0.776, 0.5791], ["O", 0.428, 0.4395, 0.8959], ["O", 0.2403, 0.0526, 0.8574], ["O", 0.7498, 0.169, 0.7464], ["O", 0.5131, 0.5561, 0.8301]]}, "definitions": "The barrier for holes is the channel's valence edge less the insulator's, and that for electrons is the insulator's conduction edge less the channel's. By our own rule, the glass's valence edge passes over one filled level for every 20 anions, which in oxides usually puts it 0.2 to 0.7 eV under the highest, and with nitrogen can put it further. Its conduction edge passes over up to as many empty levels that are spread over fewer than ten atoms.", "notes_on_the_results": {"why_null": "Most of this design's stacks have no gap, so charge can cross their interfaces and pin the line-up. The mean barriers are left null, as are those of each stack with no gap."}, "run_times": ["r²SCAN and HSE06 on the channel's crystal in our DFT code (8 atoms): 26 s on 16 vCPUs (Intel Xeon).", "melt, quench and vibrations of the glass with PET-MAD, 6 runs (124 atoms): 2,899 to 3,081 s each on 4 vCPUs (AMD EPYC).", "r²SCAN relaxation of the glass in our DFT code, 6 runs (124 atoms): 140 to 520 s each on 16 vCPUs (AMD EPYC, Intel Xeon).", "levels of the glass in our DFT code, once with HSE06 and twice with dielectric-dependent PBE0, 6 runs (124 atoms): 265 to 949 s each on 16 vCPUs (AMD EPYC, Intel Xeon).", "melt and quench of the insulator on the channel with PET-MAD, 10 runs (228 atoms): 912 to 1,240 s each on 16 vCPUs (AMD EPYC).", "r²SCAN relaxation of the stack in our DFT code, 10 runs (228 atoms): 105 to 507 s each on 16 vCPUs (AMD EPYC, Intel Xeon)."]}